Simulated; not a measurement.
{"formula": "RbNa2TmF6", "space_group": "R3", "property": "point defect", "of": {"defect": "Rb on Na's site", "site": ["Na", "3a", 0, 0, 0.7309]}, "method": {"name": "r²SCAN supercell at one k-point, searched from several starting structures in PBEsol, corrected for its size, and set against HSE06's band edges", "program": "VASP 6.6.1, with our DFT code for the band edges and the permittivity, and pydefect 0.10.1 for the correction"}, "notes": ["An electron that might trap itself beside it wasn't sought. Only the nearest neighbours are listed, so longer bonds may be left out.", "The remaining notes are on the crystal's structure and ground state.", "Tm is calculated as trivalent, with its 4f electrons held in the core, so their moment and levels are left out. Its PAW file is pslibrary's, regenerated with an added f projector that was set by agreement with VASP.", "Tm's empty 4f level may really lie below the conduction band, and narrow the gap.", "The gap in r²SCAN is usually too narrow, unless a real 4f level lies inside it."], "caution": "Some of these results are doubtful; see the notes after them.", "structure": {"cell": {"a": 5.939, "c": 15.835}, "sites": [["Rb", "3a", 0, 0, 0], ["Na", "3a", 0, 0, 0.2176], ["Na", "3a", 0, 0, 0.7309], ["Tm", "3a", 0, 0, 0.5267], ["F", "9b", 0.0112, 0.3436, 0.1335], ["F", "9b", 0.1182, 0.7482, 0.2845]], "relaxed_in": "r²SCAN", "starting_structure": "a calculated one from the Alexandria database"}, "values": {"stable_charges": null, "transition_levels": null, "formation_energy_with_fermi_level_at_valence_band_top_eV": null, "formation_energy_with_fermi_level_in_mid_gap_eV": null}, "ground_state": {"method": "r²SCAN", "program": "our DFT code", "energy_above_hull_meV_per_atom": 58, "magnetic_order_without_4f_moments": "none"}, "notes_on_the_results": {"notes": ["Charges from +2 to −2 were calculated, in a supercell of 60 atoms whose images lie 10.5 Å apart. There, at one mean-value k-point, away from Γ, VASP relaxed 17 defect structures with PBEsol, and then, with r²SCAN, the best at each charge that the defect held. A relaxation stops, often at its first step in the second functional, once it is predicted to gain under 4 meV more in the first or 8 meV in the second, and that gain is counted. One that runs out of steps may have up to 50 meV left. The size correction (after Kumagai and Oba) uses a static permittivity of 4.9 to 5.9 by axis. Of two sites it is on the one that is lowest at a charge of 0, by 0.43 eV in PBEsol. Its other charges were started only there, and on another site its levels may differ.", "The band edges are HSE06's, by our DFT code, 8.5 eV apart. Aligned by the mean electrostatic potential, HSE06's valence-band top lies 1.05 eV below r²SCAN's, and its conduction-band bottom 0.28 eV above r²SCAN's, whose gap is 7.19 eV with the supercell's settings. The 4f electrons of Tm are held in the core, so any band edge, level or trapping that they would bring is left out. Unless it is said below, a deep level stays put while those edges move, so its depth changes by that edge's shift.", "The defect's levels aren't settled, since at a charge of +2 a run didn't finish or didn't settle.", "The study goes on without counting those runs of the defect, so none of the numbers below is settled. That leaves no calculated state at a charge of +2, though one there may be stable. It may lie far lower, so any formation energy below may be far too high, and any charge beyond those that were calculated is a guess. As the Fermi level rises through the gap, the defect's charge goes from +1 to 0. (+1/0) lies 2.05 eV above the valence-band top and 6.48 eV below the conduction-band bottom: its hole traps itself on a pair of F that were 2.79 Å apart. That comes from the closed shell's own orbital, counted from the band edge, which avoids the self-interaction that spreads such a carrier. This level moves with that edge, so HSE06's shift is no part of its depth. This study doesn't try the perfect crystal, which may trap a hole as deeply by itself.", "At a charge of 0, it has 6 F at 2.64 to 2.77 Å, where Na had 6 F at 2.30 to 2.39 Å. At a charge of +1 the defect has the trapped hole. It is shared by two F, which close from 2.79 to 1.99 Å and hold 49% of its orbital each.", "Formation energy, not settled: 0.63 eV with the Fermi level in mid-gap (−1.42 eV at the valence-band top and 0.63 eV at the conduction-band bottom), under the conditions of growth that favour the defect most, with chemical potentials, counted from the elements at 0 K, of −4.90 eV for Rb and −4.81 eV for Na, in equilibrium with solid NaF from the Materials Project, solid NaTmF₄ (structure by analogy) and solid Rb₂NaTmF₆ (structure by analogy). Where the energy is below zero, the defect would form until it had moved the Fermi level. These energies put the crystal 58 meV per atom above its competing phases of other formulas, so it is taken as level with them, which narrows the chemical potentials' range or fixes them.", "At a charge of +1 the defect can capture an electron from the conduction-band bottom, which frees 6.48 eV. Its luminescence isn't settled, since its levels aren't, so these numbers are only for information. The atoms then move, by 8.1 amu^½ Å in mass-weighted distance, and give 2.73 eV to phonons, so the emission peaks at 3.74 eV. Of that relaxation, 0.61 eV is the correction for the cell's size, mostly for the ions' polarisation beyond it. The motion and its forces are only those within the cell. By the forces that set off that motion, the phonons' mean energy is 48 meV, and so the Huang–Rhys factor is 57. That makes the band 0.86 eV wide at half its height in the cold, and 1.00 eV at 300 K. The two states' parabolas cross 1.3 eV up, which is the classical barrier to capture without light. Any error in HSE06's gap passes into these energies.", "At a charge of +2 at least one starting structure didn't settle, or rearranged the whole cell, and is left out."], "on_the_method": {"known_error": "This sort of defect wasn't checked systematically, but donors' levels deeper than 0.1 eV were 0.4 eV from measured ones on average, and anion vacancies' 0.6 eV; formation energies were 0.5 eV off for Schottky and Frenkel pairs, nearly all in halides, and a like calculation of neutral oxygen vacancies was 0.8 eV off."}}, "run_times": {"this_property": ["Our DFT code, r²SCAN single point (10 atoms, 4×4×4 k-mesh): 9 s on 4 vCPUs (Intel Xeon).", "Our DFT code, HSE06 single point with band energies (10 atoms, 50 k-points, bands at 1 k-point): 34 s on 16 vCPUs (Intel Xeon).", "Our DFT code, r²SCAN single point with band energies (10 atoms, 5×5×5 k-mesh, bands at 4 k-points): 14 s on 4 vCPUs (Intel Xeon).", "Our DFT code, r²SCAN DFPT Γ-point phonons, permittivity and Born charges with their ground state (10 atoms, 4×4×4 k-mesh): 2.7 min on 16 vCPUs (Intel Xeon).", "pydefect, finite-size charge corrections, 20 runs: 2 s each on 4 vCPUs (Intel Xeon), summing to 40 s.", "Its runs, timed or not, include those on the perfect crystal, and any on an element, but not those behind its hull of competing phases."]}}